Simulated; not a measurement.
{"formula": "La2RuPN", "space_group": "P4/nmm", "property": "optical response and colour of a metal", "method": {"name": "r²SCAN", "program": "dft", "known_error": "In our tests on 21 metals, its reflectance near 633 nm missed the measured one by 4 percentage points in the median, but by 19 to 28 in copper, TiN and AuAl₂, and in an earlier test by 38 in VN."}, "notes": ["The spectrum is that of independent particles, without local fields or spin–orbit coupling. The free electrons' damping isn't calculated, but taken as 0.1 eV. The transitions between bands are smeared by 0.1 eV, and their lifetimes, which would smooth peaks and dips, are left out.", "A reflectance is a flat surface's at normal incidence, and the colour is that of its mirror reflection in daylight. They and ε are means over polarisations. The film is free-standing and has that mean ε, and the sunlight is AM1.5G. The sphere is far smaller than the wavelength, and a value for a range is a mean over photon energy. The dip is the lowest clear local minimum from 390 to 750 nm, and its place is only rough.", "r²SCAN misplaces the f levels of La, so the transitions from or to them are unreliable.", "The lowest plasmon is taken as the first energy at which ε₁ rises through zero with an ε₂ under 2, or under 5 if that zero is sharp. The strongest peak of energy loss can lie far higher. Over 8 eV ε₁ often grazes zero, so the plasmon can be many eV wide, and another zero could have counted. Its energy hasn't been tested against measurement."], "structure": {"origin_choice": 2, "cell": {"a": 3.98, "c": 12.577}, "sites": [["La", "2c", 0.25, 0.25, 0.1978], ["La", "2c", 0.25, 0.25, 0.5923], ["Ru", "2a", 0.75, 0.25, 0], ["P", "2c", 0.25, 0.25, 0.9016], ["N", "2c", 0.25, 0.25, 0.4068]], "relaxed_in": "r²SCAN", "starting_structure": "a calculated one from the Alexandria database"}, "values": {"unscreened_plasma_energy_of_free_electrons_eV": 2.51, "polarisation_of_plasmon_and_onset": "none, as they are those of the mean ε", "lowest_plasmon_eV": 12.93, "interband_onset_eV": null, "reflectance_percent": {"450 nm": 37, "550 nm": 40, "633 nm": 40, "650 nm": 38}, "permittivity_at_633_nm": {"ε1": 6.9, "ε2": 8.2}, "dip_in_reflectance": {"wavelength_nm": 670, "reflectance_percent": 37}, "interband_ε2": {"0.5 eV": 30, "0.75 eV": 25, "1 eV": 21, "1.25 eV": 20, "1.5 eV": 13, "2 eV": 8.5, "3 eV": 8.2, "5 eV": 10}, "colour_CIELAB": {"L*": 70, "a*": -1, "b*": 4, "C*": 4}, "sunlight_absorbed_by_an_opaque_piece_percent": 56, "daylight_through_a_10_nm_film_percent": 35, "width_of_hyperbolic_range_eV": 0.0, "absorption_of_a_small_sphere_in_water_um2_per_um3": {"400 to 700 nm": 17, "700 to 1350 nm": 7.5}, "mean_interband_ε2_from_800_to_2500_nm": 22}, "ground_state": {"method": "r²SCAN", "program": "dft", "energy_above_hull_meV_per_atom": 108, "magnetic_order": "none"}, "notes_on_the_results": {"notes": ["The mean ε₁ first rises through zero at 0.43 eV, but with an ε₂ of 35 that is too damped to count as a plasmon. The lowest zero that is sharp, or has little loss, is the plasmon at 12.93 eV.", "Up to 8 eV, the mean ε₂ of the transitions between bands has local peaks of 14 at 2.3 eV and 10 at 5.0 eV. It is already over 1 at 0.3 eV, the lowest energy that is looked at, so no onset is given. A clear window, in which it stays under 1 just above the plasmon, is looked for only where the plasmon lies under 5 eV.", "At 633 nm, by axis, ε is 12 + 7.3i across c and −3.2 + 9.9i along c. Depending on the polarisation, it reflects 35% across c and 50% along c, a contrast of 15 points.", "The absorption of a small sphere of it in water has no strong, clear peak between 0.5 and 5 eV, but rises to 38 μm² per μm³ by 5 eV. The sphere's plasmon needs ε₁ near −3.5 and a small ε₂.", "From 1.29 eV to 2.16 eV, ε₁ is negative for one polarisation and positive for another, and that is the widest of several such stretches. But to count as hyperbolic it has to be larger in size than ε₂ in both, and no such range is 0.05 eV wide. Within that stretch it comes nearest at 1.68 eV, where ε is 6.1 + 8.2i across c and −6.6 + 13i along c."]}, "run_times": {"this_property": ["r²SCAN single point with independent-particle optics (10 atoms, 288 k-points, 166 bands, k·p interpolation between the k-points): 1.9 min on 4 vCPUs (AMD EPYC)."]}}